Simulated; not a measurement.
{"formula": "YCo3B2", "space_group": "P6/mmm", "property": "relaxed structure and ground state", "method": {"name": "r²SCANh", "program": "dft", "in_general": "The crystal is relaxed with density functional theory in a plane-wave PAW code, using r²SCANh, a hybrid of r²SCAN with a tenth of exact exchange, with spin. DFT starts from a learned potential's guess (PET-MAD or PET-OMat) where that lies near the starting structure, and from the starting structure too where the guess goes far. A few collinear magnetic orders are tried wherever a moment survives, and the relaxation keeps the starting symmetry unless such an order lowers it. All this is at 0 K, for perfectly ordered crystals, without zero-point energy, spin–orbit coupling, a Hubbard U or long-range dispersion forces. Here r²SCAN relaxes each crystal first and searches its magnetic orders. r²SCANh then relaxes it again on a coarser k-mesh, and its energy is corrected to the usual mesh by the change that r²SCAN shows between the two. That leaves an error of about 2 meV per atom in an insulator, and up to 20 in a metal. Where both functionals give a crystal no moments and a gap of over 0.15 eV, and r²SCAN shows that the coarser mesh displaces its structure, that is corrected in the same way.", "caveats": ["In a magnetic alloy or element, r²SCANh has several states of the d orbitals, and one of lower symmetry may lie below this one. In our tests in HSE06 one did in four of eight such metals, by 0.04 to 0.21 eV per atom. Opposed spins can themselves lower the symmetry and reach such a state, so the difference between the two orders may be off by as much.", "The hcp Co that was compared keeps the crystal's symmetry. In our tests in HSE06, a state of its d orbitals with lower symmetry lay up to 0.11 eV per atom below that, though still above fcc Co."]}, "notes": ["In a magnetic alloy or element, r²SCANh has several states of the d orbitals, and one of lower symmetry may lie below this one. In our tests in HSE06 one did in four of eight such metals, by 0.04 to 0.21 eV per atom. Opposed spins can themselves lower the symmetry and reach such a state, so the difference between the two orders may be off by as much.", "r²SCANh began from r²SCAN's result, and ran on a coarser k-mesh. Its energy is corrected to the usual mesh by the change that r²SCAN shows between the two, which in a metal leaves it uncertain by 5 to 20 meV per atom.", "The hcp Co that was compared keeps the crystal's symmetry. In our tests in HSE06, a state of its d orbitals with lower symmetry lay up to 0.11 eV per atom below that, though still above fcc Co."], "structure": {"cell": {"a": 5.054, "c": 2.934}, "sites": [["Y", "1a", 0, 0, 0], ["Co", "3g", 0.5, 0, 0.5], ["B", "2c", "1/3", "2/3", 0]], "relaxed_in": "r²SCANh", "starting_structure": "a measured one from the Crystallography Open Database", "before_relaxation": {"space_group": "P6/mmm", "cell": {"a": 5.051, "c": 3.035}, "sites": [["Y", "1a", 0, 0, 0], ["Co", "3g", 0.5, 0, 0.5], ["B", "2c", "1/3", "2/3", 0]]}}, "values": {"volume_Å3_per_atom": 10.82, "density_g_per_cm3": 7.35, "formation_energy_eV_per_atom": -0.32, "band_gap_eV": 0.0, "magnetic_order": "antiferromagnetic", "net_spin_moment_μB_per_formula_unit": 0.0, "largest_atomic_spin_moment_μB": 0.98}, "measured": ["Measured at an unlisted temperature: a = 5.051 Å and c = 3.035 Å (Ido et al., Journal of Applied Physics, 1994; COD 1510628). The relaxed volume is 3.2% smaller."], "notes_on_the_results": {"notes": ["Relaxed YCo₃B₂: space group P6/mmm, 6 atoms in the primitive cell, 10.82 Å³ per atom, 7.35 g/cm³", "Neighbours: Y has 6 B at 2.92 Å, 12 Co at 2.92 Å and 2 Y at 2.93 Å. Co has 4 B at 2.07 Å, 4 Co at 2.53 Å and 4 Y at 2.92 Å. B has 6 Co at 2.07 Å and 3 Y at 2.92 Å [BCo₆Y₃ tricapped trigonal prism].", "Formation energy: −0.320 eV per atom, from hcp Y (space group P6_3/mmc, ferromagnetic in the lowest state that our search found in r²SCANh, unlike the real metal; the moments lower it by about 75 meV per atom), ferromagnetic fcc Co (space group Fm-3m; r²SCANh puts this form 136 meV per atom lower than hcp Co) and α-rhombohedral B (space group R-3m).", "Magnetism: antiferromagnetic, with no net moment. Spins are opposed in 2/3 of the Co–Co pairs at 2.53 Å and in none at 2.93 Å. The spins form (110) layers 1.3 Å apart, two up and two down. The moments within atomic spheres, whose radii are about 0.4 of each atom's shortest bond and so grow with it, are Y ±0.04; Co ±0.98 and ±0.93 μB. r²SCAN searched the magnetic orders from nine collinear starts, and its best with opposed spins was then relaxed in r²SCANh, as were parallel spins. In r²SCANh it lies 56 meV per Co below them, give or take 40 on these k-meshes. In r²SCAN itself, the best order with opposed spins lies 16.4 meV per Co below parallel spins.", "r²SCAN had relaxed the crystal to 10.75 Å³ per atom.", "Band gap (r²SCANh): none, so it is a metal."]}, "run_times": {"this_calculation": ["r²SCAN single point, 13 runs: from 4 s (6 atoms, 588 k-points, light settings) to 30 s (12 atoms, 288 k-points, spin-polarised, light settings) on 4 vCPUs, summing to 3.1 min.", "r²SCAN single point, 3 runs (12 atoms, spin-polarised): from 13 s (850 k-points) to 30 s (672 k-points) on 16 vCPUs, summing to 56 s.", "r²SCAN relaxation, 2 runs (spin-polarised): 18 s (6 atoms, 768 k-points, 6 steps) and 5.7 min (12 atoms, 850 k-points, 5 steps) on 4 vCPUs.", "r²SCAN single point, 4 runs (12 atoms, spin-polarised, light settings): from 19 s (294 k-points) to 73 s (288 k-points) on 4 vCPUs (AMD EPYC), summing to 3.2 min.", "r²SCANh single point, 6 runs (spin-polarised): from 53 s (6 atoms, 324 k-points) to 5.9 min (12 atoms, 162 k-points) on 16 vCPUs, summing to 20 min.", "r²SCANh relaxation, 2 runs (spin-polarised): 4.6 min (6 atoms, 324 k-points, 6 steps) and 11 min (12 atoms, 162 k-points, 5 steps) on 16 vCPUs (AMD EPYC).", "Together these used 11 vCPU-hours."]}}